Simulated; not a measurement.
{"formula": "KNp2Br6", "space_group": "C2/m", "property": "band gap", "method": {"name": "HSE06, without phonons or spin–orbit coupling", "program": "dft", "known_error": "We have no test on such magnets, and in our tests on four magnetic dioxides of actinides HSE06 missed the measured gap by 0.3 eV on average."}, "notes": ["The least direct gap is taken within one spin.", "Spin–orbit coupling, which is left out, splits the 5f bands of neptunium, and may change this gap markedly.", "HSE06's band edges were sought on its k-mesh, at points where the ground state's bands lie at or near their edges, and where its own levels pointed to a narrower gap. So a place that symmetry doesn't fix is usually taken from those bands, and is only rough.", "HSE06 with spin–orbit coupling isn't set up here for magnets.", "Coordinates of k are in the reciprocal axes of the conventional cell.", "The remaining notes are on the crystal's structure and ground state.", "A partly filled 5f shell has several states in r²SCAN, and a calculation can end in one that is up to 0.1 eV per atom above the lowest, with another gap and another ranking of the magnetic orders. An order of the 5f electrons can distort a crystal far more here than it really does: in our tests it strained a cubic one by 3.5%.", "The ground state's moments on neptunium are the spins alone, without the orbital moments that spin–orbit coupling brings. The real moments on neptunium, and their order, may be quite different, or they may vanish.", "r²SCAN puts the filled 5f levels of neptunium too high and the empty ones too low, so the real gap may be much wider than r²SCAN's, as it was by 1.5 to 2 eV in our tests of three dioxides. Spin–orbit coupling, which is left out, splits the 5f bands of neptunium, and may change the band gap markedly.", "r²SCAN+rVV10 can choose the wrong magnetic order, or give one to a crystal that really has none."], "values": {"band_gap_eV": 1.2, "gap_type": "indirect", "valence_top_at": "zone-boundary point k = (0, 0, 0.5)", "conduction_bottom_at": "zone-boundary point k = (0.5, 0.5, 0)", "least_direct_gap_eV": 1.32, "least_direct_gap_at": "near k = (0.44, 0, −0.1)", "band_gap_with_spin_orbit_eV": null}, "structure": {"cell": {"a": 7.672, "b": 12.391, "c": 7.028, "beta": 92.23}, "sites": [["K", "2a", 0, 0, 0], ["Np", "4h", 0, 0.3459, 0.5], ["Br", "4i", 0.345, 0, 0.7564], ["Br", "8j", 0.1825, 0.1848, 0.2603]], "relaxed_in": "r²SCAN+rVV10", "starting_structure": "a calculated one from the Alexandria database"}, "ground_state": {"method": "r²SCAN+rVV10", "program": "dft", "energy_above_hull_meV_per_atom": 102, "band_gap_eV": 0.45, "magnetic_order": "ferromagnetic", "kind_of_order_is_decided_in_this_method": false}, "notes_on_the_results": {"notes": ["Both edges belong to the majority spin.", "The remaining notes are on the crystal's structure and ground state.", "The crystal's relaxation began in space group P-31m with 9 atoms in the primitive cell, and didn't keep that symmetry."]}, "run_times": {"this_property": ["HSE06 single point with band energies, 2 runs (9 atoms, 3×3×3 k-mesh, bands at 8 k-points, spin-polarised): 4.4 min each on 16 vCPUs (AMD EPYC).", "PBEsol+U single point, 2 runs (9 atoms, 8 k-points, spin-polarised): 6 to 40 s each on 4 vCPUs (AMD EPYC).", "PBEsol+U search for the lowest filling of the orbitals (9 atoms, 8 k-points, spin-polarised, light settings): 39 s on 4 vCPUs (AMD EPYC).", "Together these used 2.4 vCPU-hours."]}}